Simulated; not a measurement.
{"formula": "CuGa", "space_group": "P6/mmm", "property": "plasma frequency and Fermi velocity", "method": {"name": "r²SCAN", "program": "The DFT code and BoltzTraP2 26.3.1", "known_error": "In our tests on 28 metals, its plasma frequencies missed the measured ones by 13% in the median and were mostly too high, most of all in the magnets Fe and FeSn, at 1.7 and 2.6 times the measured."}, "notes": ["BoltzTraP2 interpolated the bands from 444 irreducible k-points. The sums over the Fermi surface are at 300 K, without spin–orbit coupling. The plasma frequency is Drude's, unscreened. All electrons are taken to have one mean free path λ, which isn't calculated. Correlations that make electrons heavier are left out."], "structure": {"cell": {"a": 5.004, "c": 4.163}, "sites": [["Cu", "3f", 0.5, 0, 0], ["Ga", "1a", 0, 0, 0], ["Ga", "2d", "1/3", "2/3", 0.5]], "relaxed_in": "r²SCAN", "starting_structure": "a calculated one from the Open Quantum Materials Database"}, "values": {"plasma_frequency_eV": 6.73, "rms_fermi_velocity_1e5_m_per_s": 9.16, "resistivity_times_mean_free_path_1e-16_ohm_m2": 10.4, "lowest_plasma_frequency_eV": 6.32, "highest_plasma_frequency_eV": 7.48, "resistivity_times_mean_free_path_along_best_axis_1e-16_ohm_m2": 9.07, "resistivity_times_mean_free_path_along_worst_axis_1e-16_ohm_m2": 11.1}, "ground_state": {"method": "r²SCAN", "program": "dft", "energy_above_hull_meV_per_atom": 25, "magnetic_order": "none"}, "notes_on_the_results": {"notes": ["The plasma frequency is 6.32 eV in the ab plane and 7.48 along c, with a root mean square of 6.73. On their own k-mesh, these sums have 0.31 states per eV and atom at the Fermi level.", "The resistivity times λ is 11.1 × 10⁻¹⁶ Ω m² in the ab plane and 9.07 along c, with a harmonic mean of 10.4.", "The remaining notes are on the crystal's structure and ground state.", "The crystal lies 25 meV per atom above another structure of this formula, one from our own calculations in space group C2/m."]}, "run_times": {"this_property": ["r²SCAN single point with band energies, 4 runs (6 atoms, 640 k-points): from 9 s (bands at 72 k-points) to 20 s (bands at 320 k-points) on 4 vCPUs (AMD EPYC), summing to 54 s.", "r²SCAN single point with band energies (6 atoms, 640 k-points, bands at 444 k-points): 8 s on 16 vCPUs (AMD EPYC).", "BoltzTraP2, band interpolation and Boltzmann transport, 3 runs (6 atoms, 5 bands): from 9 s (189 irreducible k-points) to 13 s (444 irreducible k-points) on 4 vCPUs, summing to 34 s.", "Together these used 8.0 vCPU-minutes."]}}